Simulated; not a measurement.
{"formula": "LaScNi2P2", "space_group": "P-3m1", "property": "optical response and colour of a metal", "method": {"name": "r²SCAN", "program": "dft", "known_error": "In our tests on 21 metals, its reflectance near 633 nm missed the measured one by 4 percentage points in the median, but by 19 to 28 in copper, TiN and AuAl₂, and in an earlier test by 38 in VN."}, "notes": ["The spectrum is that of independent particles, without local fields or spin–orbit coupling. The free electrons' damping isn't calculated, but taken as 0.1 eV. The transitions between bands are smeared by 0.1 eV, and their lifetimes, which would smooth peaks and dips, are left out.", "A reflectance is a flat surface's at normal incidence, and the colour is that of its mirror reflection in daylight. They and ε are means over polarisations. The film is free-standing and has that mean ε, and the sunlight is AM1.5G. The sphere is far smaller than the wavelength, and a value for a range is a mean over photon energy.", "r²SCAN misplaces the f levels of La, so the transitions from or to them are unreliable.", "The lowest plasmon is taken as the first energy at which ε₁ rises through zero with an ε₂ under 2, or under 5 if that zero is sharp. The strongest peak of energy loss can lie far higher. Over 8 eV ε₁ often grazes zero, so the plasmon can be many eV wide, and another zero could have counted. Its energy hasn't been tested against measurement."], "values": {"unscreened_plasma_energy_of_free_electrons_eV": 3.2, "least_unscreened_plasma_energy_over_polarisations_eV": 2.32, "polarisation_of_plasmon_and_onset": "across c", "lowest_plasmon_eV": 15.63, "interband_onset_eV": null, "reflectance_percent": {"450 nm": 42, "550 nm": 42, "633 nm": 43, "650 nm": 44}, "permittivity_at_633_nm": {"ε1": 3.6, "ε2": 13}, "interband_ε2": {"0.5 eV": 26, "0.75 eV": 19, "1 eV": 23, "1.25 eV": 19, "1.5 eV": 18, "2 eV": 13, "3 eV": 12, "5 eV": 7.9}, "colour_CIELAB": {"L*": 71, "a*": 0, "b*": 0, "C*": 0}, "sunlight_absorbed_by_an_opaque_piece_percent": 53, "daylight_through_a_10_nm_film_percent": 34, "width_of_hyperbolic_range_eV": 0.0, "absorption_of_a_small_sphere_in_water_um2_per_um3": {"400 to 700 nm": 16, "700 to 1350 nm": 6.3}, "mean_interband_ε2_from_800_to_2500_nm": 21}, "structure": {"cell": {"a": 3.905, "c": 7.602}, "sites": [["La", "1a", 0, 0, 0], ["Sc", "1b", 0, 0, 0.5], ["Ni", "2d", "1/3", "2/3", 0.2813], ["P", "2d", "1/3", "2/3", 0.7218]], "relaxed_in": "r²SCAN", "starting_structure": "a calculated one from the Alexandria database"}, "ground_state": {"method": "r²SCAN", "program": "dft", "energy_above_hull_meV_per_atom": 22, "magnetic_order": "none"}, "notes_on_the_results": {"notes": ["The free electrons' plasma energy is 3.20 eV (3.6 across c and 2.3 along c). The plasmon is given for light polarised across c, where the crystal conducts best. That polarisation's ε₁ first rises through zero at 0.75 eV, but with an ε₂ of 15 that is too damped to count as a plasmon. The lowest zero that is sharp, or has little loss, is the plasmon at 15.63 eV.", "Up to 8 eV, the mean ε₂ of the transitions between bands has local peaks of 27 at 0.5 eV, 24 at 1.1 eV, 9.0 at 6.0 eV and 8.5 at 7.3 eV. For light polarised across c, the ε₂ of the transitions between bands is already over 1 at 0.3 eV, the lowest energy that is looked at, so no onset is given. A clear window, in which it stays under 1 just above the plasmon, is looked for only where the plasmon lies under 5 eV.", "At 633 nm, depending on the polarisation, it reflects 40% across c and 48% along c, a contrast of 9 points by the unrounded values.", "The absorption of a small sphere of it in water has no strong, clear peak between 0.5 and 5 eV, but rises to 53 μm² per μm³ by 5 eV. The sphere's plasmon needs ε₁ near −3.5 and a small ε₂.", "From 6.17 eV to 6.71 eV, ε₁ is negative for one polarisation and positive for another, and that is the widest of several such stretches. But to count as hyperbolic it has to be larger in size than ε₂ in both, and no such range is 0.05 eV wide. Within that stretch it comes nearest at 6.36 eV, where ε is 0.58 + 7.2i across c and −1.1 + 7.9i along c."]}, "run_times": {"this_property": ["r²SCAN single point with independent-particle optics (6 atoms, 726 k-points, 93 bands, k·p interpolation between the k-points): 47 s on 4 vCPUs (AMD EPYC)."]}}